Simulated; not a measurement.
{"formula": "MgZn7O8", "space_group": "P3m1", "property": "Seebeck coefficient against doping and temperature", "of": {"carriers": "electrons"}, "method": {"name": "Boltzmann equation at a constant relaxation time, on HSE06's bands with spin–orbit coupling, as our own script fitted them to its levels and r²SCAN's", "program": "The DFT code and BoltzTraP2 26.3.1"}, "notes": ["BoltzTraP2 interpolated the bands from 78 k-points that symmetry leaves distinct, and misses further points near the edges by about 1 meV.", "Each mass is that of one parabolic band with as many electrons and the same conductivity or Seebeck coefficient.", "The values without an axis are for grains of all orientations side by side.", "While one sign of carrier conducts, the coefficient depends on how the relaxation time changes with energy, and not on its length. The second set of values has scattering in proportion to the density of states, which in doped crystals missed measurements by more, nearly always falling short, and sometimes had the wrong sign.", "The highest power factor is sought among the dopings of 10¹⁷ to 10²¹ per cm³ that give the coefficient the carriers' own sign, and leave the Fermi level within 0.5 eV of the gap.", "Doping only moves the Fermi level in the static crystal's bands, which is crude at 10²¹ per cm³. Phonon drag and polarons are left out, and whether the crystal can be so doped or so heated isn't calculated.", "The remaining notes are on the crystal's structure and ground state.", "The gap of an oxide of Zn, Cd, In or tetravalent Sn in r²SCAN is often half the real one."], "caution": "Some of these results are doubtful; see the notes after them.", "values": {"net_doping_per_cm3": [1e+18, 1e+19, 1e+20, 1e+21], "seebeck_coefficient_microvolt_per_K": {"300 K": [-325, -145, -39, null], "600 K": [-416, -224, -76, null], "900 K": [-470, -275, -109, null]}, "seebeck_coefficient_with_scattering_by_density_of_states_microvolt_per_K": {"300 K": [-276, -107, -21, null], "600 K": [-365, -178, -45, null], "900 K": [-417, -225, -69, null]}, "seebeck_coefficient_by_axis_microvolt_per_K": {"a": {"300 K": [-325, -145, -39, null], "600 K": [-415, -224, -76, null], "900 K": [-470, -275, -109, null]}, "c": {"300 K": [-326, -146, -39, null], "600 K": [-416, -224, -77, null], "900 K": [-470, -276, -110, null]}}, "conductivity_over_relaxation_time_1e18_per_ohm_m_s": {"300 K": [0.1, 1.0, 9.0, null], "600 K": [0.098, 0.97, 8.9, null], "900 K": [0.095, 0.94, 8.7, null]}, "conductivity_over_relaxation_time_by_axis_1e18_per_ohm_m_s": {"a": {"300 K": [0.1, 1.0, 9.0, null], "600 K": [0.098, 0.97, 8.9, null], "900 K": [0.094, 0.94, 8.7, null]}, "c": {"300 K": [0.1, 1.0, 9.1, null], "600 K": [0.099, 0.98, 9.0, null], "900 K": [0.096, 0.95, 8.8, null]}}, "fermi_level_above_the_conduction_band_bottom_eV": {"300 K": [-0.03, 0.05, 0.27, null], "600 K": [-0.12, 0.02, 0.26, null], "900 K": [-0.23, -0.04, 0.25, null]}, "conductivity_mass_in_electron_masses": {"300 K": [0.28, 0.28, 0.31, null], "600 K": [0.29, 0.29, 0.32, null], "900 K": [0.3, 0.3, 0.32, null]}, "seebeck_mass_in_electron_masses": {"300 K": [0.27, 0.27, 0.28, null], "600 K": [0.27, 0.27, 0.28, null], "900 K": [0.28, 0.28, 0.29, null]}, "highest_power_factor_over_relaxation_time_1e10_W_per_m_K2_s": {"300 K": 2.1, "600 K": 5.9, "900 K": 11}, "doping_at_that_power_factor_per_cm3": {"300 K": 1e+19, "600 K": 3e+19, "900 K": 7e+19}, "seebeck_coefficient_at_that_power_factor_microvolt_per_K": {"300 K": -130, "600 K": -135, "900 K": -135}, "gap_of_these_bands_eV": 2.81}, "structure": {"cell": {"a": 6.478, "c": 5.199}, "sites": [["Mg", "1a", 0, 0, 0], ["Zn", "1b", "1/3", "2/3", 0.4987], ["Zn", "3d", 0.5007, 0.4993, 0.998], ["Zn", "3d", 0.8332, 0.1668, 0.5005], ["O", "1a", 0, 0, 0.3792], ["O", "1b", "1/3", "2/3", 0.8799], ["O", "3d", 0.5001, 0.4999, 0.3796], ["O", "3d", 0.8342, 0.1658, 0.8809]], "relaxed_in": "r²SCAN", "starting_structure": "a calculated one from the Materials Project"}, "ground_state": {"method": "r²SCAN", "program": "dft", "energy_above_hull_meV_per_atom": 12, "magnetic_order": "none"}, "notes_on_the_results": {"notes": ["The bands are r²SCAN's, corrected by a fit to HSE06's own levels at 40 k-points. Near the edges the fit misses a point that is left out of it by about 2 meV, on average.", "The bands have a gap of 2.81 eV, against a gap of 1.52 eV in r²SCAN with spin–orbit coupling.", "Within 0.3 eV of their bottom, the conduction bands have minima at Γ (one valley).", "A null Seebeck coefficient at one doping is where the Fermi level would lie over 0.5 eV beyond the gap, which wasn't calculated."], "on_the_method": {"known_error": "In our only tests with gaps over 1 eV in r²SCAN, on three oxides and TiCoSb, whose gaps reach 2.2 eV, it fell short of all 14 measured coefficients, typically by a third."}}, "run_times": {"this_property": ["r²SCAN+SOC single point with band energies, 5 runs (16 atoms, 60 k-points): from 10 s (bands at 18 k-points) to 22 s (bands at 31 k-points) on 16 vCPUs (AMD EPYC), summing to 76 s.", "Gaussian-process model of a hybrid's correction to the bands, 3 runs: 1 to 2 s each on 4 vCPUs (Intel Xeon), summing to 4 s.", "HSE06+SOC single point with band energies, 3 runs (16 atoms, 36 k-points, light settings): from 3.5 min (bands at 9 k-points) to 5.1 min (bands at 12 k-points) on 16 vCPUs (AMD EPYC), summing to 13 min.", "BoltzTraP2, band interpolation and Boltzmann transport (16 atoms, 22 bands, 78 irreducible k-points): 8 s on 4 vCPUs (Intel Xeon).", "BoltzTraP2, band interpolation and search for valleys (16 atoms, 22 bands, 78 irreducible k-points): 3 s on 4 vCPUs (Intel Xeon).", "Together these used 3.8 vCPU-hours."]}}